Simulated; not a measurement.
{"material": "amorphous Zr₀.₆La₀.₄O₁.₈ on GaN", "family": "amorphous insulators on GaN and silicon carbide", "design": {"channel": "GaN", "host": "Zr", "guest": "La", "share": 0.4, "nitrogen": 0}, "what": "band alignment of amorphous Zr₀.₆La₀.₄O₁.₈ on GaN(0001)", "method": "The line-up is the mean of 10 stacks in r²SCAN, and the insulator's edges are the median of 6 vibrating cells in dielectric-dependent PBE0. All were quenched with the learned potential PET-MAD. The channel's edges are HSE06's, with spin–orbit coupling. The code is our DFT code, but for the channel's lattice and spin–orbit shift and the permittivity, which are VASP's. The interfaces are abrupt, with no interlayer. A stack has a gap if r²SCAN gives it over 0.3 eV at its one k-point. The others are averaged in, and the barriers are unsound if they are the majority. The optical permittivity is from r²SCAN in VASP.", "check_against_measurements": {"summary": "Barriers for holes were compared with 18 photoemission values from three groups, mostly of simple oxides on GaN. A change of insulator within one group's values was 0.63 eV off, against 1.03 eV for predicting no change, but among the metal oxides alone it was hardly better than predicting no change. Barriers for electrons failed the same check (1.6 eV off, no better than no change), and oxynitrides, the interface's own dipole and the other properties are unchecked.", "properties": {"barrier for holes": {"bar": "missed, with an error in a change of 0.63 eV, where 0.5 was allowed and predicting no change gives 1.03", "least_change_taken_as_resolved": "0.65 eV"}}, "failed": {"barrier for electrons": "an error in a change of 1.63 eV, against a bar of 0.50 and 1.60 for predicting no change"}}, "known_limit": "Against 12 measured cases on GaN and SiC, ten of this method's conduction edges were within about 0.8 eV, as often high as low. MgO's was about 3 eV too low, and that of an oxide of Al and Ti 1.5 eV too high. So a change in the barrier for electrons between insulators was no better than predicting none.", "caveats": ["By our own rule, a cell is partly crystallised if its cations' strongest Bragg peak is over half a perfect crystal's. Glassy ones have 0.15 to 0.4 of it, and some lie between.", "The hybrid's gaps of these glasses can miss those of real films by about 2 eV either way. Silica's is 9.9 eV against a measured 8.9 (Afanas'ev and Stesmans, 2000), and MgO's barriers on GaN are 2.3 eV for holes and 0.1 for electrons, against a measured 1.2 and 2.8 (Supardan and colleagues, 2019)."], "against_photoemission": "This very pair wasn't compared. In the check's ZrO₂ on GaN, the insulator's conduction edge over the channel's valence edge is 0.32 eV below one group's measured value, and the barrier for holes is 0.75 eV above one group's measured value. This design may miss by another amount.", "percent_of_stacks_with_a_gap": 100.0, "channel_gap_ev": 3.154, "values": {"electron_barrier_ev": 1.514, "hole_barrier_ev": 0.865, "insulator_gap_ev": 5.533, "density_g_cm3": 5.689, "optical_permittivity": 4.387}, "standard_errors_of_sampling": {"electron_barrier_ev": 0.112, "hole_barrier_ev": 0.072, "insulator_gap_ev": 0.113, "density_g_cm3": 0.068, "optical_permittivity": 0.046}, "partly_crystallised_but_counted_with_the_rest": {"stacks": "0 of 10", "cells_of_the_glass": "0 of 6"}, "definitions": "The barrier for holes is the channel's valence edge less the insulator's, and that for electrons is the insulator's conduction edge less the channel's. By our own rule, the glass's valence edge passes over one filled level for every 20 anions, which in oxides usually puts it 0.2 to 0.7 eV under the highest, and with nitrogen can put it further. Its conduction edge passes over up to as many empty levels that are spread over fewer than ten atoms.", "run_times": ["r²SCAN and HSE06 on the channel's crystal in our DFT code (4 atoms): 11 s on 16 vCPUs (Intel Xeon).", "melt, quench and vibrations of the glass with PET-MAD, 6 runs (98 atoms): 708 to 824 s each on 4 vCPUs (Intel Xeon).", "r²SCAN relaxation of the glass in our DFT code, 6 runs (98 atoms): 171 to 575 s each on 16 vCPUs (AMD EPYC, Intel Xeon).", "levels of the glass in our DFT code, once with HSE06 and twice with dielectric-dependent PBE0, 6 runs (98 atoms): 228 to 655 s each on 16 vCPUs (AMD EPYC, Intel Xeon).", "melt and quench of the insulator on the channel with PET-MAD, 10 runs (275 atoms): 872 to 2,039 s each on 16 vCPUs (AMD EPYC, Intel Xeon).", "r²SCAN relaxation of the stack in our DFT code, 10 runs (365 atoms): 329 to 587 s each on 16 vCPUs (AMD EPYC)."]}